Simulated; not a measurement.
{"formula": "Tl2UTe2Br2", "space_group": "P-1", "property": "effective masses", "method": {"name": "r²SCAN+rVV10 without spin–orbit coupling or phonons, as the bare bands' conductivity masses, averaged over each edge's carriers at 300 K", "program": "The DFT code and BoltzTraP2 26.3.1"}, "notes": ["A carrier's mass is the harmonic mean over directions.", "The distance to the next band is the least at one k-point, among the states within 0.1 eV of the edge.", "The moments are held in their order, which a real crystal may have lost at 300 K. Another order, even of nearly the same energy, can halve or double a heavy mass.", "In reality an actinide's 5f bands are much changed by spin–orbit coupling and by correlation, which are left out, so the figures for any edge that is made of them are only a rough guide.", "The remaining notes are on the crystal's structure and ground state.", "A partly filled 5f shell has several states in r²SCAN, and a calculation can end in one that is up to 0.1 eV per atom above the lowest, with another gap and another ranking of the magnetic orders. An order of the 5f electrons can distort a crystal far more here than it really does: in our tests it strained a cubic one by 3.5%.", "The ground state's moments on uranium are the spins alone, without the orbital moments that spin–orbit coupling brings. The real moments on uranium, and their order, may be quite different, or they may vanish.", "r²SCAN puts the filled 5f levels of uranium too high and the empty ones too low, so the real gap may be much wider than r²SCAN's.", "With spin–orbit coupling a gap in r²SCAN+rVV10 is usually too narrow, so it needn't be nearer the real one than the gap without.", "r²SCAN+rVV10 can choose the wrong magnetic order, or give one to a crystal that really has none."], "caution": "Some of these results are doubtful; see the notes after them.", "structure": {"cell": {"a": 5.982, "b": 7.606, "c": 11.452, "alpha": 76.56, "beta": 89.36, "gamma": 88.06}, "sites": [["Tl", "2i", 0.4405, 0.2792, 0.4293], ["Tl", "2i", 0.441, 0.7853, 0.922], ["U", "2i", 0.0003, 0.7493, 0.2497], ["Te", "1a", 0, 0, 0], ["Te", "1g", 0, 0.5, 0.5], ["Te", "2i", 0.4998, 0.2498, 0.7494], ["Br", "2i", 0.0559, 0.4538, 0.1523], ["Br", "2i", 0.0558, 0.9547, 0.6524]], "relaxed_in": "r²SCAN+rVV10", "starting_structure": "a calculated one from the Alexandria database"}, "values": {"electron_mass_mₑ": 10, "electron_masses_by_direction_mₑ": {"along a": 4.7, "at 14° from [01−1]": 21, "at 10° from [011]": 36}, "electron_mass_within_layers_mₑ": 7.7, "electron_density_of_states_mass_mₑ": 8.7, "effective_density_of_conduction_states_at_300_K_per_cm3": 6.5e+20, "distance_to_the_next_conduction_band_of_its_spin_eV": 0.0, "hole_mass_mₑ": 5.3, "hole_masses_by_direction_mₑ": {"at 5° from [1−11]": 2.2, "at 31° from a": 11, "at 22° from [011]": 42}, "hole_mass_within_layers_mₑ": 3.7, "hole_density_of_states_mass_mₑ": 7.3, "effective_density_of_valence_states_at_300_K_per_cm3": 4.9e+20, "distance_to_the_next_valence_band_of_its_spin_eV": 0.0}, "ground_state": {"method": "r²SCAN+rVV10", "program": "dft", "energy_above_hull_meV_per_atom": 121, "magnetic_order": "antiferromagnetic"}, "notes_on_the_results": {"notes": ["The gap of these bands, 0.78 eV, is well under HSE06's, 1.49, so their edges may be other states than the real ones, or have other shapes.", "The magnetic cell is twice as large as the crystal's primitive cell. That folds the bands, so the next band can be the same one, brought from another wavevector.", "The remaining notes are on the crystal's structure and ground state.", "The crystal's relaxation began in space group I4/mmm with 7 atoms in the primitive cell, and didn't keep that symmetry.", "The ground state's band edges weren't searched for again with spin–orbit coupling, so its gap with that may be too wide."], "on_the_method": {"known_error": "We have no test on magnets or on bands as narrow as its electrons' and holes', whose masses depend strongly on the functional, and whose real carriers often hop as small polarons."}}, "run_times": {"this_property": ["r²SCAN+rVV10 single point with band energies, 7 runs (28 atoms, 45 k-points, spin-polarised): from 48 s (bands at 1 k-point) to 6.3 min (bands at 320 k-points) on 16 vCPUs (AMD EPYC), summing to 20 min.", "BoltzTraP2, band interpolation and Boltzmann transport (28 atoms, 22 bands, 560 irreducible k-points): 22 s on 4 vCPUs (Intel Xeon).", "Together these used 5.4 vCPU-hours."]}}